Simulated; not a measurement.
{"formula": "CrNi6Al", "space_group": "P4/mmm", "property": "optical response and colour of a metal", "method": {"name": "r²SCAN", "program": "dft", "known_error": "In our tests on 21 metals, its reflectance near 633 nm missed the measured one by 4 percentage points in the median, but by 19 to 28 in copper, TiN and AuAl₂, and in an earlier test by 38 in VN."}, "notes": ["The spectrum is that of independent particles, without local fields or spin–orbit coupling. The free electrons' damping isn't calculated, but taken as 0.1 eV. The transitions between bands are smeared by 0.1 eV, and their lifetimes, which would smooth peaks and dips, are left out.", "A reflectance is a flat surface's at normal incidence, and the colour is that of its mirror reflection in daylight. They and ε are means over polarisations. The film is free-standing and has that mean ε, and the sunlight is AM1.5G. The sphere is far smaller than the wavelength, and a value for a range is a mean over photon energy.", "These are the figures of the magnetic order that is given, and can change much with that order. The plasma energy and colour can be far off if the moments are false.", "The lowest plasmon is taken as the first energy at which ε₁ rises through zero with an ε₂ under 2, or under 5 if that zero is sharp. The strongest peak of energy loss can lie far higher. Over 8 eV ε₁ often grazes zero, so the plasmon can be many eV wide, and another zero could have counted. Its energy hasn't been tested against measurement.", "The remaining notes are on the crystal's structure and ground state.", "r²SCAN puts the magnetic metals Cr, Fe and Co too low in energy beside many of their compounds, so one that has been made can seem unstable, most of all where that element is among its competing phases.", "r²SCAN can give a metal moments that are too large, or that the real one lacks, and can choose the wrong order."], "values": {"unscreened_plasma_energy_of_free_electrons_eV": 3.27, "least_unscreened_plasma_energy_over_polarisations_eV": 2.78, "polarisation_of_plasmon_and_onset": "across c", "lowest_plasmon_eV": 12.76, "interband_onset_eV": null, "reflectance_percent": {"450 nm": 64, "550 nm": 69, "633 nm": 69, "650 nm": 69}, "permittivity_at_633_nm": {"ε1": -13, "ε2": 34}, "interband_ε2": {"0.5 eV": 49, "0.75 eV": 53, "1 eV": 58, "1.25 eV": 56, "1.5 eV": 46, "2 eV": 33, "3 eV": 14, "5 eV": 6.0}, "plasmonic_quality_−ε1/ε2_at_633_nm": 0.37, "colour_CIELAB": {"L*": 86, "a*": 0, "b*": 4, "C*": 4}, "sunlight_absorbed_by_an_opaque_piece_percent": 33, "daylight_through_a_10_nm_film_percent": 15, "width_of_hyperbolic_range_eV": 0.0, "absorption_of_a_small_sphere_in_water_um2_per_um3": {"400 to 700 nm": 12, "700 to 1350 nm": 2.8}, "mean_interband_ε2_from_800_to_2500_nm": 53}, "structure": {"cell": {"a": 3.524, "c": 7.034}, "sites": [["Cr", "1a", 0, 0, 0], ["Ni", "1c", 0.5, 0.5, 0], ["Ni", "1d", 0.5, 0.5, 0.5], ["Ni", "4i", 0, 0.5, 0.2484], ["Al", "1b", 0, 0, 0.5]], "relaxed_in": "r²SCAN", "starting_structure": "a calculated one from the Alexandria database"}, "ground_state": {"method": "r²SCAN", "program": "dft", "energy_above_hull_meV_per_atom": 13, "magnetic_order": "ferromagnetic"}, "notes_on_the_results": {"notes": ["The free electrons' plasma energy is 3.27 eV (3.5 across c and 2.8 along c). The plasmon is given for light polarised across c, where the crystal conducts best. That polarisation's ε₁ first rises through zero at 0.59 eV, but with an ε₂ of 54 that is too damped to count as a plasmon. The lowest zero that is sharp, or has little loss, is the plasmon at 12.76 eV.", "Up to 8 eV, the mean ε₂ of the transitions between bands has a local peak of 7.9 at 5.8 eV. For light polarised across c, the ε₂ of the transitions between bands is already over 1 at 0.3 eV, the lowest energy that is looked at, so no onset is given. A clear window, in which it stays under 1 just above the plasmon, is looked for only where the plasmon lies under 5 eV.", "At 633 nm, depending on the polarisation, it reflects 68% across c and 70% along c, a contrast of 2 points.", "The absorption of a small sphere of it in water has no strong, clear peak between 0.5 and 5 eV, but rises to 83 μm² per μm³ by 5 eV. The sphere's plasmon needs ε₁ near −3.5 and a small ε₂.", "From 0.40 eV to 0.58 eV, ε₁ is negative for one polarisation and positive for another, and that is the widest of several such stretches. But to count as hyperbolic it has to be larger in size than ε₂ in both, and no such range is 0.05 eV wide. Within that stretch it comes nearest at 0.48 eV, where ε is −24 + 63i across c and 19 + 52i along c."]}, "run_times": {"this_property": ["r²SCAN single point with independent-particle optics (8 atoms, 1,024 k-points, 130 bands, k·p interpolation between the k-points, spin-polarised): 3.7 min on 4 vCPUs (AMD EPYC)."]}}